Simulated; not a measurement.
{"formula": "Fe6GaSi", "space_group": "P4/mmm", "property": "orbital make-up of the electronic states", "method": {"name": "r²SCAN, with Löwdin's projections of the states", "program": "our DFT code", "known_error": "In our tests on 61 crystals, our DFT code and VASP agreed within 0.05 eV on a centre and 1 point on a share nine times in ten, but another choice of orbitals often changes a share by 10 to 60% of itself, and typically moves a centre by 0.1 eV, or by 0.3 for an early metal's d and 0.7 for a metal's p."}, "notes": ["Our DFT code projects the states on free atoms' orbitals, made orthogonal by Löwdin's method, and our own script averages over energy, so counts and shares are approximate.", "A shell's centre is the mean energy of the middle 80% of its filled states, over all its element's atoms, and its marks are the means around their 10% and 90% points. Its count includes its share of the bonds, so a formally empty shell has one too.", "Energies are from the Fermi level, and states are counted down to −12 eV, or −17 for Ga 4s, Ga 4p and Si 3p. A shell may have gaps between its marks, so its centre is a mean and needn't be a level. Weight in a distant band can pull a mark far out, and the centre too.", "Densities of states are of both spins, and are converged to about 5%, except beside narrow peaks and in dips. Those at the Fermi level are averaged over about 0.1 eV, so beside a steep edge they take in its tail.", "The rest of the states lies in shells that aren't named, such as most elements' outer s, or in no orbital, as between the atoms. Most metals' empty p shells aren't projected on, so their neighbours' counts and shares take in part of that weight.", "The remaining notes are on the crystal's structure and ground state.", "r²SCAN puts the magnetic metals Cr, Fe and Co too low in energy beside many of their compounds, so one that has been made can seem unstable, most of all where that element is among its competing phases.", "r²SCAN can give a metal moments that are too large, or that the real one lacks, and can choose the wrong order."], "caution": "The crystal's structure or ground state is in some doubt; see the notes after the results.", "values": {"filled_shells": {"Fe 3d": {"electrons_per_atom": 6.8, "centre_eV": -2.83, "lower_mark_eV": -5.0, "upper_mark_eV": -1.0}, "Ga 4s": {"electrons_per_atom": 1.3, "centre_eV": -7.78, "lower_mark_eV": -9.9, "upper_mark_eV": -2.9}, "Ga 4p": {"electrons_per_atom": 2.7, "centre_eV": -4.13, "lower_mark_eV": -7.2, "upper_mark_eV": -1.3}, "Si 3p": {"electrons_per_atom": 3.2, "centre_eV": -4.81, "lower_mark_eV": -7.1, "upper_mark_eV": -1.6}}, "states_at_the_fermi_level_per_eV_per_atom": 0.42, "mean_states_per_eV_per_atom_in_ranges_from_the_fermi_level": {"−1.5 to 0 eV": 0.75, "−0.3 to 0 eV": 0.35, "0 to 0.3 eV": 0.48, "0 to 1.5 eV": 0.82}, "shares_at_the_fermi_level_percent": {"Fe 3d": 69, "Si 3p": 12, "Ga 4p": 10, "Ga 4s": 1, "the rest": 9}, "states_at_the_fermi_level_per_eV_per_atom_of_its_element": {"Fe 3d": 0.38, "Ga 4s": 0.018, "Ga 4p": 0.32, "Si 3p": 0.41}}, "structure": {"cell": {"a": 3.613, "c": 7.225}, "sites": [["Fe", "1a", 0, 0, 0], ["Fe", "1b", 0, 0, 0.5], ["Fe", "4i", 0, 0.5, 0.2554], ["Ga", "1c", 0.5, 0.5, 0], ["Si", "1d", 0.5, 0.5, 0.5]], "relaxed_in": "r²SCAN", "starting_structure": "a guess, made by putting other elements into another crystal's structure, and relaxing or resizing it with learned potentials"}, "ground_state": {"method": "r²SCAN", "program": "our DFT code", "energy_above_hull_meV_per_atom": 2, "magnetic_order": "ferromagnetic"}, "notes_on_the_results": {"notes": ["Within 1.5 eV of the Fermi level the density of states, per eV and atom and averaged over about 0.1 eV, is highest (1.22) at +1.15 eV. Within 1.5 eV of the Fermi level it is lowest (0.34) at −0.20 eV.", "The remaining notes are on the crystal's structure and ground state.", "Learned potentials relaxed some other structures of this formula and put them higher, and DFT didn't calculate them, so one may still be lower."]}, "run_times": {"this_property": ["Our DFT code, r²SCAN single point with density of states (8 atoms, 500 k-points, 2,916-point k-mesh for the density of states, spin-polarised): 25 s on 16 vCPUs (AMD EPYC)."]}}